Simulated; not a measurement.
{"formula": "In2TiO5", "space_group": "Pnma", "property": "point defect", "of": {"defect": "O vacancy", "site": ["O", "4c", 0.3714, 0.25, 0.1487]}, "method": {"name": "r²SCAN supercell at one k-point, searched from several starting structures in PBEsol, corrected for its size, and set against HSE06's band edges", "program": "VASP 6.6.1, with our DFT code for the band edges and the permittivity, and pydefect 0.10.1 for the correction", "known_error": "Seven anion vacancies' levels were 0.6 eV from measured ones on average; formation energies were 0.5 eV off for Schottky and Frenkel pairs, nearly all in halides, and a like calculation of neutral oxygen vacancies was 0.8 eV off."}, "notes": ["Charges from +2 to 0 were calculated, in a supercell of 128 atoms whose images lie 10.1 Å apart. There, at one mean-value k-point, away from Γ, VASP relaxed ten defect structures with PBEsol, and then, with r²SCAN, the best at each charge that the defect held. A relaxation stops, often at its first step in the second functional, once it is predicted to gain under 4 meV more in the first or 8 meV in the second, and that gain is counted. One that runs out of steps may have up to 50 meV left. The size correction (after Kumagai and Oba) uses a static permittivity of 18 to 28 by axis. Of three sites it is on the one that is lowest at a charge of +2, by 0.26 and 0.85 eV in PBEsol. Its other charges were started only there, and on another site its levels may differ. Of the five sites that O has, only three were calculated.", "Only the nearest neighbours are listed, so longer bonds may be left out. In such a compound of Ti, HSE06's gap may be too wide as well as too narrow, and the levels' depths err with it. The edges' error also passes into the formation energies of charged states, and of those with a shallow or localised carrier.", "The remaining notes are on the crystal's structure and ground state.", "The gap in r²SCAN is typically 20 to 30% too narrow, by our tests."], "caution": "Some of these results are doubtful; see the notes after them.", "values": {"host_band_gap_eV": 3.69, "stable_charges": null, "transition_levels": [{"charges": "+2/+1", "above_valence_band_eV": null, "below_conduction_band_eV": null}], "formation_energy_with_fermi_level_at_valence_band_top_eV": {"+2": -5.13, "+1": null}, "formation_energy_with_fermi_level_in_mid_gap_eV": -1.44, "growth_for_these_energies": {"favours_the_defect": "most", "chemical_potentials_from_elements_at_0_K_eV": {"O": -3.07}, "in_equilibrium_with": ["solid TiO₂ from the Materials Project", "solid InO from Alexandria"]}, "opposite_growth": {"chemical_potentials_from_elements_at_0_K_eV": {"O": -1.1}, "in_equilibrium_with": ["O₂ gas at 1000 K and 1 bar"], "adds_to_formation_energy_eV": 1.97}}, "structure": {"cell": {"a": 7.277, "b": 3.5, "c": 14.955}, "sites": [["In", "4c", 0.0999, 0.25, 0.0835], ["In", "4c", 0.1725, 0.25, 0.7395], ["Ti", "4c", 0.1088, 0.25, 0.4222], ["O", "4c", 0.2411, 0.25, 0.3195], ["O", "4c", 0.3464, 0.25, 0.4957], ["O", "4c", 0.3714, 0.25, 0.1487], ["O", "4c", 0.4264, 0.25, 0.9545], ["O", "4c", 0.4391, 0.25, 0.6756]], "relaxed_in": "r²SCAN", "starting_structure": "a calculated one from the Materials Project"}, "ground_state": {"method": "r²SCAN", "program": "our DFT code", "energy_above_hull_meV_per_atom": 0, "magnetic_order": "none"}, "notes_on_the_results": {"notes": ["Aligned by the mean electrostatic potential, HSE06's valence-band top lies 0.70 eV below r²SCAN's, and its conduction-band bottom 0.25 eV above r²SCAN's, whose gap is 2.74 eV with the supercell's settings. Unless it is said below, a deep level stays put while those edges move, so its depth changes by that edge's shift.", "The level (+2/+1) isn't settled: at a charge of +1, the search for a trapped electron found only one that has at most a quarter of its orbital on any one atom, and whose depth this method can't give. Such a carrier can still be a small polaron that one atom shares with its neighbours. By r²SCAN or r²SCAN+rVV10, with the self-interaction taken out, most that we examined had over two thirds of their orbital on seven atoms. Whatever that state's energy, the charges +2 and 0 cross 3.34 eV above the valence-band top and 0.35 eV below the conduction-band bottom.", "At a charge of +2, one O atom nearby moves 1.0 Å, to lie between two empty sites, and then has 2 Ti at 1.84 to 1.99 Å, while one other O atom moves 1.0 Å towards the site. At a charge of 0, its nearest Ti (at first 2.03 Å away) moves about 0.2 Å outwards, and its 3 nearest In (at first 2.20 to 2.24 Å away) move about 0.05 Å inwards.", "No run was made at a negative charge, since the search stops where PBEsol shows no level of the defect's own for more electrons, so such a state isn't ruled out.", "These further numbers aren't settled. A state at a charge of +1 isn't counted, since a carrier might trap itself more deeply. If it is counted, then by r²SCAN's own states, at +2, +1 and 0, the metastable (+2/+1) lies 0.22 eV below the conduction-band bottom. At a charge of +1 the search for a trapped electron found one that is bound by 0.34 eV, but only 22% of it lies on its leading atom. The distortion that traps the electron costs 0.86 eV, so that its light would peak at 2.49 eV.", "Whether a charge more negative than +1 is stable isn't known, since that turns on an energy that this method can't give.", "These numbers aren't settled, and are only for information. The charges that came out stable are +2 and 0. With the Fermi level at the valence-band top, the formation energy came out at −1.47 eV or less at a charge of +1 and 1.54 eV at 0. A bound isn't a run's energy, but that of the next charge with a weakly bound carrier added. Counted from the valence-band top, the runs put the level (+2/0) at 3.34 eV.", "O₂ is taken as no richer than at 1000 K and 1 bar, and all else is at 0 K. With the Fermi level less than 2.56 eV above the valence-band top its energy is below zero, so it would form until it had pushed the Fermi level back."]}, "run_times": {"this_property": ["Our DFT code, r²SCAN single point (32 atoms, 30 k-points): 18 s on 4 vCPUs (AMD EPYC).", "Our DFT code, HSE06 single point with band energies (32 atoms, 30 k-points, bands at 3 k-points): 3.9 min on 16 vCPUs (AMD EPYC).", "Our DFT code, r²SCAN single point with band energies (32 atoms, 64 k-points, bands at 4 k-points): 13 s on 16 vCPUs (AMD EPYC).", "Our DFT code, r²SCAN DFPT Γ-point phonons, permittivity and Born charges with their ground state (32 atoms, 42 k-points, further k-points of its own for the field's response): 1.8 min on 16 vCPUs (AMD EPYC).", "pydefect, finite-size charge corrections, 13 runs: 2 to 11 s each on 4 vCPUs (AMD EPYC), summing to 55 s.", "Its runs, timed or not, include those on the perfect crystal, and any on an element, but not those behind its hull of competing phases."]}}